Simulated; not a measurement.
{"formula": "Mn2NiIr", "space_group": "I-4m2", "property": "relaxed structure and formation energy", "method": {"name": "r²SCAN", "program": "dft", "known_error": "On magnetic metals in our tests, it missed measured formation enthalpies by 0.08 eV per atom and volumes by 2% on average. Its competing phases and elements may have used any of our builds. Put on one zero, their energies agreed within 0.13 meV per atom in nine of ten, but about one magnetic run in fifty ended in another state."}, "notes": ["A learned potential took the relaxation's first steps, and DFT finished it. No distortion of lower symmetry was looked for, except any that an order of spins or orbitals brings, so the crystal may be unstable against one.", "The values with spin–orbit coupling rest on a further run, with no atom moved and the spins started along c. All the others leave it out.", "The hull is built from a list of measured and predicted phases of these elements, in the same method. Most of those were relaxed by a learned potential and then loosely by DFT, which in a few left the potential's cell as it was.", "In our tests the cohesive energies of 22 transition metals missed by 0.4 eV per atom on average, and a compound carries its elements' errors in proportion.", "The states at the Fermi level are averaged over about 0.1 eV.", "A label such as Mn1 counts that element's sites, in the structure's order.", "The formation energy is relative to antiferromagnetic δ-Mn (lower in r²SCAN than its usual form), ferromagnetic fcc Ni and fcc Ir.", "Our list of phases has no other structure of this formula, so none was compared.", "A non-collinear magnetic order, of which none was calculated, may be lower.", "r²SCAN can give a metal moments that are too large, or that the real one lacks, and can choose the wrong order.", "r²SCAN's large moments on Mn made several metals' volumes over 5% too large in our tests."], "caution": "Some of these results are doubtful; see the notes after them.", "structure": {"cell": {"a": 3.684, "c": 7.639}, "sites": [["Mn", "2a", 0, 0, 0], ["Mn", "2c", 0, 0.5, 0.25], ["Ni", "2b", 0, 0, 0.5], ["Ir", "2d", 0, 0.5, 0.75]], "relaxed_in": "r²SCAN", "before_relaxation": {"source": "a calculated one from the Alexandria database", "space_group": "I-4m2", "cell": {"a": 3.693, "c": 7.414}, "sites": [["Mn", "2a", 0, 0, 0], ["Mn", "2c", 0, 0.5, 0.25], ["Ni", "2b", 0, 0, 0.5], ["Ir", "2d", 0, 0.5, 0.75]]}}, "values": {"formation_energy_eV_per_atom": -0.299, "energy_above_hull_meV_per_atom": 82, "cohesive_energy_eV_per_atom": 4.86, "band_gap_eV": 0.0, "states_at_fermi_level_per_eV_per_atom": 0.52, "unenhanced_sommerfeld_coefficient_mJ_per_K2_per_mol_of_atoms": 1.23, "density_g_per_cm3": 11.56, "volume_Å3_per_atom": 12.96, "magnetic_order": "antiferromagnetic", "kind_of_order_is_decided_in_this_method": true, "net_moment_μB_per_formula_unit": 0.0, "formation_energy_with_spin_orbit_eV_per_atom": -0.297, "band_gap_with_spin_orbit_eV": 0.0, "states_at_fermi_level_with_spin_orbit_per_eV_per_atom": 0.55, "dimensions_of_bonding": 3, "is_polar": false, "nearest_neighbours_Å": {"Mn–Ir": 2.61, "Mn–Ni": 2.61}, "neighbours": {"Mn1": "4 Ni at 2.61 Å, 4 Mn at 2.65 Å and 4 Ir at 2.65 Å [cuboctahedron]", "Mn2": "4 Ir at 2.61 Å, 4 Mn at 2.65 Å and 4 Ni at 2.65 Å [cuboctahedron]", "Ni": "8 Mn (4 at 2.61 and 4 at 2.65 Å) and 4 Ir at 2.65 Å [cuboctahedron]", "Ir": "8 Mn (4 at 2.61 and 4 at 2.65 Å) and 4 Ni at 2.65 Å [cuboctahedron]"}, "shortest_distances_of_other_pairs_Å": {"Ni–Ni": 3.68, "Ir–Ir": 3.68}, "lowest_mixture_of_other_formulas": [{"formula": "MnIr", "space_group": "P4/mmm", "share_of_atoms": 0.5, "formation_energy_eV_per_atom": -0.471, "structure_is_by_analogy": true}, {"formula": "MnNi", "space_group": "Pm-3m", "share_of_atoms": 0.5, "formation_energy_eV_per_atom": -0.292, "structure_is_from": "the Materials Project"}], "energy_above_that_mixture_meV_per_atom": 82}, "notes_on_the_results": {"notes": ["In its magnetic order, a distortion strains the crystal by up to 0.5% and shifts atoms by up to 0.05 Å, which is averaged out in the structure that is given."]}, "run_times": {"relaxation_and_ground_state": ["The learned potential PET-OMat, first guess at the structure, which DFT may not use (4 atoms): 7 s on 4 vCPUs (AMD EPYC).", "r²SCAN single point, 15 runs (spin-polarised): from 8 s (4 atoms, 200 k-points) to 34 s (8 atoms, 300 k-points, light settings) on 4 vCPUs (Intel Xeon), summing to 4.6 min.", "r²SCAN single point, 5 runs (spin-polarised): from 10 s (16 atoms, 150 k-points, light settings) to 17 s (8 atoms, 880 k-points) on 16 vCPUs (AMD EPYC), summing to 74 s.", "r²SCAN relaxation, 4 runs (4 atoms, 800 k-points, spin-polarised): from 13 s (2 steps) to 27 s (8 steps) on 4 vCPUs (Intel Xeon), summing to 76 s.", "r²SCAN relaxation, 2 runs (spin-polarised): 22 s (8 atoms, 384 k-points, 7 steps) and 27 s (4 atoms, 3,888 k-points, 4 steps) on 16 vCPUs (AMD EPYC).", "r²SCAN single point with band energies (8 atoms, 880 k-points, bands at 373 k-points, spin-polarised): 59 s on 16 vCPUs (Intel Xeon).", "r²SCAN single point with density of states (8 atoms, 160 k-points, 1,280-point k-mesh for the density of states, spin-polarised): 14 s on 16 vCPUs (AMD EPYC).", "r²SCAN+SOC single point with density of states (8 atoms, 160 k-points, 1,280-point k-mesh for the density of states): 30 s on 16 vCPUs (AMD EPYC).", "Together these used 84 vCPU-minutes."]}}